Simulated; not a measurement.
{"formula": "Rb2NaSbCl6", "space_group": "Fm-3m", "property": "band gap", "method": {"name": "HSE06, without phonons or spin–orbit coupling, but for the values that name the coupling", "program": "dft", "known_error": "In our tests on 31 oxides and halides of Zn, Cd, Ga, In, Ge, Sn or Sb, HSE06's gap was nearly always narrower than the measured one, by 0.55 eV on average."}, "notes": ["The change that spin–orbit coupling makes to the gap is from HSE06 made self-consistent with it."], "structure": {"cell": {"a": 10.58}, "sites": [["Rb", "8c", 0.25, 0.25, 0.25], ["Na", "4a", 0, 0, 0], ["Sb", "4b", 0.5, 0.5, 0.5], ["Cl", "24e", 0.2517, 0, 0]], "relaxed_in": "r²SCAN+rVV10", "starting_structure": "a calculated one from the Materials Project"}, "values": {"band_gap_eV": 3.89, "gap_type": "indirect", "valence_top_at": "W", "conduction_bottom_at": "L", "least_direct_gap_eV": 4.09, "least_direct_gap_at": "L", "band_gap_with_spin_orbit_eV": 3.8, "least_direct_gap_with_spin_orbit_eV": 4.0}, "ground_state": {"method": "r²SCAN+rVV10", "program": "dft", "energy_above_hull_meV_per_atom": 29, "band_gap_eV": 3.37, "band_gap_with_spin_orbit_eV": 3.27, "magnetic_order": "none"}, "notes_on_the_results": {"notes": ["The remaining notes are on the crystal's structure and ground state.", "Another structure of this formula, one from Alexandria in space group P2_1/c, lies 19 meV per atom below the crystal."]}, "run_times": {"this_property": ["HSE06 single point with band energies (10 atoms, 16 k-points, bands at 2 k-points): 10 s on 16 vCPUs (Intel Xeon).", "HSE06+SOC single point with band energies (10 atoms, 16 k-points, bands at 2 k-points): 24 s on 16 vCPUs (AMD EPYC).", "Together these used 9.1 vCPU-minutes."]}}